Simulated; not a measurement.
{"formula": "LaZn3P3", "space_group": "P6_3/m", "property": "spin–orbit splittings at the band edges", "method": {"name": "r²SCAN with spin–orbit coupling", "program": "dft", "known_error": "In our tests on 11 semiconductors with no atom heavier than tellurium, r²SCAN's split-off energies were typically 5% under the measured ones (in Carrier and Wei, arXiv:cond-mat/0403409), while its gaps are usually too narrow, and its spin splittings have had only one test against measurement (Sakano et al., arXiv:1205.3005)."}, "notes": ["The bands, and so the gap, were made self-consistent with spin–orbit coupling, with no atom moved.", "The crystal has an inversion, which with time reversal keeps every level twofold, so no band's spins are split."], "caution": "The crystal's structure or ground state is in some doubt; see the notes after the results.", "structure": {"cell": {"a": 9.569, "c": 3.969}, "sites": [["La", "2c", "1/3", "2/3", 0.25], ["Zn", "6h", 0.3543, 0.0368, 0.25], ["P", "6h", 0.4152, 0.305, 0.25]], "relaxed_in": "r²SCAN", "starting_structure": "a calculated one from the Alexandria database"}, "values": {"r²SCAN_gap_without_the_coupling_eV": 0.78, "r²SCAN_gap_with_the_coupling_eV": 0.78, "valence_top_at": "Γ", "conduction_bottom_at": "M", "valence_spin_splitting_meV": 0, "valence_spin_splitting_coefficient_α_eV_Å": 0, "conduction_spin_splitting_meV": 0, "conduction_spin_splitting_coefficient_α_eV_Å": 0}, "measured": ["Measured on LaZn3P3 (hexagonal ScAl3C3-type, P63/mmc): band gap 0.4 eV (powder, UV-Vis diffuse reflectance)."], "ground_state": {"method": "r²SCAN", "program": "dft", "energy_above_hull_meV_per_atom": 33, "magnetic_order": "none"}, "notes_on_the_results": {"notes": ["Without the coupling, neither edge is a threefold level that lies clear of the other bands, so no split-off energy is given.", "The remaining notes are on the crystal's structure and ground state.", "The crystal lies 33 meV per atom above another structure of this formula, one built by analogy with a form of LaZn₃As₃, in space group Pnma.", "At its size, the gap in r²SCAN is typically 20 to 40% too narrow, by our tests, and can be under half the real one."]}, "run_times": {"this_property": ["r²SCAN+SOC single point with band energies (14 atoms, 63 k-points, with a search for the band edges over many further k-points): 14 s on 16 vCPUs (AMD EPYC)."]}}